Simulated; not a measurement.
{"formula": "Zr5Ti7O24", "space_group": "Pc", "property": "pair of antisites", "of": {"defect": "Ti and Zr on each other's sites", "charge": 0}, "method": {"name": "r²SCAN supercell, relaxed in a fixed cell", "program": "dft", "known_error": "It wasn't checked against measurement; in our tests larger cells changed it by up to 0.52 eV, and may change it by more where the two atoms aren't neighbours or leave their sites."}, "notes": ["Two nearby atoms of unlike elements, from among Ti and Zr, were exchanged in a supercell of 144 atoms that repeats every 10.7 Å, and all atoms were relaxed in the fixed cell.", "Only the neutral defect was calculated, though in a crystal with a gap a charged one may cost less.", "An element's sites are numbered in the order in which the structure lists them.", "The remaining notes are on the crystal's structure and ground state.", "In a wide-gap oxide of Ti, V, Nb, Ta, Mo or W, the gap in r²SCAN is typically 0 to 15% below the measured edge of absorption, by our tests."], "structure": {"cell": {"a": 5.352, "b": 14.392, "c": 11.375, "beta": 118.16}, "sites": [["Zr", "2a", 0, 0.0793, 0], ["Zr", "2a", -0.0001, 0.2516, 0.466], ["Zr", "2a", 0.2874, 0.2568, 0.2207], ["Zr", "2a", 0.4994, 0.2549, 0.9707], ["Zr", "2a", 0.7786, 0.251, 0.7159], ["Ti", "2a", 0.2982, 0.4179, 0.6835], ["Ti", "2a", 0.3534, 0.0835, 0.7489], ["Ti", "2a", 0.4155, 0.4204, 0.4347], ["Ti", "2a", 0.4724, 0.0847, 0.4928], ["Ti", "2a", 0.8022, 0.4223, 0.1843], ["Ti", "2a", 0.8403, 0.0845, 0.2418], ["Ti", "2a", 0.9175, 0.419, 0.9337], ["O", "2a", 0.0141, 0.3302, 0.6259], ["O", "2a", 0.0565, 0.34, 0.328], ["O", "2a", 0.072, 0.0065, 0.1698], ["O", "2a", 0.0834, 0.3317, 0.8738], ["O", "2a", 0.0777, 0.0225, 0.4038], ["O", "2a", 0.1894, 0.4887, 0.5177], ["O", "2a", 0.1939, 0.1678, 0.8156], ["O", "2a", 0.198, 0.4902, 0.2686], ["O", "2a", 0.2263, 0.1692, 0.3536], ["O", "2a", 0.2847, 0.1814, 0.065], ["O", "2a", 0.3235, 0.1621, 0.6029], ["O", "2a", 0.4477, 0.3372, 0.5779], ["O", "2a", 0.5115, 0.3382, 0.1253], ["O", "2a", 0.5539, 0.3383, 0.8287], ["O", "2a", 0.5504, 0.0024, 0.6509], ["O", "2a", 0.5774, 0.0079, 0.909], ["O", "2a", 0.5922, 0.3347, 0.3775], ["O", "2a", 0.6928, 0.4904, 0.0182], ["O", "2a", 0.6956, 0.4869, 0.7674], ["O", "2a", 0.6945, 0.1738, 0.3105], ["O", "2a", 0.7139, 0.1636, 0.8478], ["O", "2a", 0.7669, 0.1699, 0.5606], ["O", "2a", 0.8276, 0.1657, 0.1039], ["O", "2a", 0.9457, 0.339, 0.0776]], "relaxed_in": "r²SCAN", "starting_structure": "a calculated one from the Materials Project"}, "values": {"energy_to_exchange_two_nearby_atoms_eV": -0.11}, "ground_state": {"method": "r²SCAN", "program": "dft", "energy_above_hull_meV_per_atom": 13, "magnetic_order": "none"}, "notes_on_the_results": {"notes": ["The cheapest pair is Ti2–Zr1 (3.47 Å), whose exchange takes −0.11 eV. Since that is below zero, the crystal is lower with some atoms exchanged than in this order.", "The mean distance to the atoms that were nearest to each site goes from 1.91 to 2.04 Å with Zr on Ti2's site (4 O) and from 2.06 to 1.94 Å with Ti on Zr1's site (5 O, which end at 1.86 to 2.16 Å).", "The crystal's gap in r²SCAN is 3.58 eV, and the swap leaves no level deep in it, and no free electrons or holes.", "A learned potential (PET-OMat) gave DFT its first guesses, and found no other low minimum by pushing the atoms around this pair, leaving aside any in which it goes back. Also relaxed: Ti6–Zr1 (3.54 Å), at the same energy; Ti4–Zr1 (3.65 Å), 0.05 eV higher; Ti4–Zr1 (3.49 Å), 0.06 eV higher; Ti2–Zr1 (3.29 Å), 0.10 eV higher; Ti6–Zr1 (3.24 Å), 0.10 eV higher; Ti1–Zr1 (6.17 Å), 0.18 eV higher; Ti1–Zr1 (6.68 Å), 0.18 eV higher; Ti7–Zr1 (4.94 Å), 0.18 eV higher; Ti5–Zr1 (6.22 Å), 0.21 eV higher; Ti3–Zr1 (6.57 Å), 0.24 eV higher; Ti3–Zr1 (7.50 Å), 0.27 eV higher; Ti5–Zr1 (5.66 Å), 0.33 eV higher; and 1 more. Further pairs were relaxed only with that potential, which puts Ti7–Zr3 (3.73 Å), Ti4–Zr5 (3.31 Å), Ti6–Zr3 (3.53 Å) and 31 more higher, though it can misrank them."]}, "run_times": {"this_property": ["Choice of a supercell: 1 s on 16 vCPUs (Intel Xeon).", "The learned potential PET-OMat, relaxations of a supercell with an antisite pair (144 atoms, 48 defect positions): 3.9 min on 16 vCPUs (AMD EPYC).", "r²SCAN relaxation in a fixed cell, 15 runs (144 atoms, 4 k-points): from 37 s (5 steps) to 63 s (6 steps) on 16 vCPUs (AMD EPYC), summing to 12 min.", "r²SCAN single point, 36 runs: from 13 s (72 atoms, 8 k-points) to 78 s (144 atoms, 12 k-points) on 16 vCPUs, summing to 37 min.", "Together these used 14 vCPU-hours.", "Its runs, timed or not, include those on the perfect crystal."]}}